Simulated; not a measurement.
{"formula": "Sr3AuSn3", "space_group": "C2/m", "property": "Mössbauer parameters", "of": {"nucleus": "119Sn"}, "method": {"name": "r²SCAN", "program": "dft", "known_error": "In our tests its isomer shifts missed 27 measured ones by 0.12 mm/s on average, and its splittings were typically a quarter off, and too large for tin(II)."}, "notes": ["The parameters are for atoms at rest. Velocities are for the γ ray of 23.87 keV. The splitting has the sign of eQVzz, for the excited level's tabulated quadrupole moment Q of −132 mb (Stone, IAEA, INDC(NDS)-0833, 2021). A site's number counts its element's sites in the structure's order.", "The isomer shift is against CaSnO₃ or SnO₂, from the density at the nucleus by a straight line that is fitted to the measured shifts of 27 sites. How well it ranks similar crystals hasn't been tested.", "Spin–orbit coupling is left out, which can move the gradients at and beside Au and Sn. In our tests it moved some heavy elements' by next to nothing, and Bi's in Bi₂Se₃ by over half.", "Where the asymmetry is near 1, the signs and Vzz's axis say little."], "structure": {"cell": {"a": 11.806, "b": 4.917, "c": 16.062, "beta": 110.65}, "sites": [["Sr", "4i", 0.0453, 0, 0.3858], ["Sr", "4i", 0.0975, 0, 0.9203], ["Sr", "4i", 0.2477, 0, 0.2343], ["Au", "4i", 0.2437, 0, 0.611], ["Sn", "4i", 0.3652, 0, 0.4614], ["Sn", "4i", 0.3867, 0, 0.9232], ["Sn", "4i", 0.4591, 0, 0.7655]], "relaxed_in": "r²SCAN", "starting_structure": "a calculated one from the Alexandria database"}, "values": {"sites": {"Sn1": {"isomer_shift_mm_per_s": 2.02, "quadrupole_splitting_mm_per_s": -1.1, "Vzz_1e21_V_per_m2": 13.2, "asymmetry": 0.25, "Vzz_axis": "at 74° to its shortest bond (to Au)"}, "Sn2": {"isomer_shift_mm_per_s": 1.98, "quadrupole_splitting_mm_per_s": 1.39, "Vzz_1e21_V_per_m2": 14.5, "asymmetry": 1.0}, "Sn3": {"isomer_shift_mm_per_s": 1.95, "quadrupole_splitting_mm_per_s": -1.48, "Vzz_1e21_V_per_m2": 17.0, "asymmetry": 0.56, "Vzz_axis": "along c"}}, "mean_isomer_shift_mm_per_s": 1.98}, "ground_state": {"method": "r²SCAN", "program": "dft", "energy_above_hull_meV_per_atom": 12, "magnetic_order": "none"}, "notes_on_the_results": {"notes": ["At Sn2 the asymmetry is so near 1 that the quadrupole splitting and Vzz have no sign.", "By Löwdin's projections, Sn1's valence shell holds 1.41 s and 2.98 p electrons, of which the p orbital along the axis of Vzz holds 0.86 electrons, and the two across it 1.06 each on average; Sn2's valence shell holds 1.33 s and 3.00 p electrons, of which the p orbital along the axis of Vzz holds 1.17 electrons, and the two across it 0.92 each on average; Sn3's valence shell holds 1.35 s and 3.12 p electrons, of which the p orbital along the axis of Vzz holds 0.84 electrons, and the two across it 1.14 each on average. These counts move charge from anions to cations, so they compare only between sites with like neighbours, and to about 0.03 electron. In our tests such counts followed large changes of a gradient, but not always those of about 10%. In a few test crystals an s electron was worth about +3.6 mm/s of shift, and a p electron −0.4."]}, "run_times": {"this_property": ["r²SCAN single point with electric field gradients, 2 runs (14 atoms): 19 s (225 k-points) and 28 s (432 k-points) on 16 vCPUs (AMD EPYC).", "r²SCAN single point (14 atoms, 225 k-points): 26 s on 16 vCPUs (AMD EPYC).", "Together these used 19 vCPU-minutes."]}}